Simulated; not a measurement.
{"material": "amorphous SiO₂/largely crystalline HfO₂ with an oxide layer of 50% Ga and 50% Sr", "family": "dipole layers between amorphous silica and largely crystalline hafnia", "design": {"dopant": "Sr", "codopant": "Ga", "share": 50}, "added_cations_1e14_per_cm2": {"Ga": 3.63, "Sr": 3.63}, "method": "Learned potentials made this structure. NEP89 quenched the two films, and PET-MAD relaxed them, and then, with every mass set to 25 u, melted the middle of the stack at 5000 K, held it at 3200 K for 4.5 ps, cooled it to 1400 K in 9 ps and then to 100 K, and relaxed it. r²SCAN at 500 eV (PAW, Γ point, dipole correction) then relaxed it for up to 12 steps, towards 0.12 eV/Å. Atoms tagged 0 stayed where the potentials put them, and those tagged 2 moved as one body. The undoped stacks' and crystalline oxides' values were calculated beforehand in the DFT code, with the same PAW files. A threshold shift is the vacuum step of a blank, which is the same stack with a layer of HfO₂, less this stack's.", "check_against_measurements": "This method missed its check: for six elements, differences between mean shifts were 0.32 V off, where 0.25 was allowed and predicting no change gives 0.44. That supports a large change's direction, and not its size. The other quantities are unchecked. No measured shift was compared for Ga. Measured with Sr alone, in other stacks: the most negative of five caps of unknown dose (Kirsch et al., Applied Physics Letters, 2008), whose shifts were 0.25 to 0.6 V in size (Sivasubramani et al., VLSI Symposium 2007).", "limits": "There is no silicon channel, gate metal or fixed charge, and the layer was put at the interface by hand. The potentials have no explicit long-range electrostatics. PET-MAD's energies favour large dipoles more than r²SCAN's do, so it probably exaggerates differences between layers. The slab's free faces can set its gap. The melt's height is fixed by an assumed volume for each oxide, which the added thickness mostly repeats.", "note": "This is one small glass. Its step scatters from glass to glass by 0.6 to 1.2 V, depending on the layer, so only the mean of many is a prediction. A state's shares are as the DFT code divides it among the atoms, and another division would give other shares.", "zero_of_the_shifts": "The blank only adds HfO₂ to HfO₂, which should shift nothing, yet its vacuum step lies 0.26 ± 0.05 V from that of the stack with no layer, for an unknown cause. So the zero of these shifts is unsure by about that much, and those from the blank were mostly more negative than the measured ones.", "threshold_shift_of_all_cells_V": {"mean": -0.615, "standard_error": 0.08, "cells": 128, "mean_from_the_stack_with_no_layer": -0.35}, "r2SCAN": {"vacuum_step_hafnia_less_silica_eV": -0.754, "slab_gap_eV": 3.994, "highest_filled_state_shares": {"Si": 0.0, "O": 0.96, "Hf": 0.04, "Ga": 0.0, "Sr": 0.0}, "lowest_empty_state_shares": {"Si": 0.12, "O": 0.61, "Hf": 0.01, "Ga": 0.23, "Sr": 0.04}, "threshold_shift_V": -1.163, "largest_force_left_eV_per_angstrom": 0.034, "dopants": {"Ga": {"effective_coordination_number": 3.81, "oxygen_bond_angstrom": 1.856, "share_of_its_oxygens_on_Si": 0.87, "share_of_its_oxygens_on_Hf": 0.07}, "Sr": {"effective_coordination_number": 5.39, "oxygen_bond_angstrom": 2.576, "share_of_its_oxygens_on_Si": 0.33, "share_of_its_oxygens_on_Hf": 0.72}}, "Si_O_Si_bridges": 41, "oxygens_on_one_Si": 14, "O_O_bonds": 0}, "structure_from_the_learned_potentials": {"cell_angstrom": [10.5, 10.5, 29.0], "elements": "Si Si O O Si O Si O O O O O Si O O O Si O O O O Si O O Si O O O O O Si O O O O O O Si O O Si O O O Si O O O O O O Si O Si O O O Si O Si Si O Si Si Si Si Si O Si O Si O O O O Hf O Hf O O Hf O O Hf Hf Hf O Hf Hf O Hf O O O O O O O O Hf Hf O O O Hf Hf O Hf O O O O O Hf O O Hf Hf O O O Hf O O O O O Hf O O O Hf Hf O O O O Hf Hf Hf O O O O O Ga Ga Sr Sr O Sr Ga O O O O O Ga Sr O O O", "tags": "111011001010100101001111001110011000111011100111001000000111101000000110222122221111121121111222212122212212221121122211112111211122212211212121111111111111111111", "positions_angstrom": [[9.197, 8.604, 11.486], [8.906, 5.991, 12.926], [9.475, 7.831, 10.082], [8.092, 8.083, 7.876], [0.154, 2.65, 9.158], [7.802, 9.404, 11.421], [3.524, 4.917, 7.901], [3.116, 3.634, 6.957], [2.987, 9.971, 10.93], [4.098, 6.416, 5.409], [3.764, 0.331, 15.939], [0.769, 2.7, 5.98], [2.406, 2.405, 12.533], [2.774, 8.664, 6.379], [2.64, 6.227, 7.542], [7.434, 1.3, 9.963], [5.498, 5.743, 6.042], [10.348, 3.999, 10.028], [1.29, 6.825, 5.454], [4.812, 10.078, 5.973], [5.482, 9.578, 10.106], [4.377, 3.474, 10.39], [10.284, 9.807, 11.762], [1.44, 3.681, 15.649], [6.309, 0.128, 6.168], [5.06, 5.32, 7.548], [3.96, 6.933, 13.072], [3.731, 7.624, 9.992], [3.48, 4.479, 9.46], [6.863, 2.955, 7.611], [2.055, 2.389, 6.936], [5.278, 2.481, 9.471], [2.205, 3.848, 13.144], [10.346, 6.828, 7.795], [1.585, 2.335, 8.495], [8.13, 5.674, 8.889], [3.421, 2.504, 11.28], [7.625, 2.209, 11.315], [6.546, 2.488, 12.491], [6.619, 6.899, 5.986], [10.271, 0.916, 11.506], [10.301, 1.285, 9.935], [2.841, 9.18, 14.003], [3.594, 10.123, 8.408], [2.75, 7.057, 6.148], [9.204, 7.66, 12.856], [7.763, 3.655, 10.575], [6.226, 7.339, 11.372], [6.418, 1.572, 5.408], [9.166, 7.465, 5.554], [8.927, 1.617, 12.1], [3.431, 10.082, 6.802], [10.021, 4.987, 6.043], [7.791, 7.989, 6.268], [2.642, 0.963, 6.438], [6.151, 4.342, 5.434], [6.517, 0.387, 7.753], [6.259, 8.948, 11.395], [1.027, 1.63, 12.213], [3.909, 9.246, 9.784], [2.695, 0.179, 14.803], [9.66, 3.036, 7.964], [8.85, 4.724, 10.122], [9.029, 7.041, 8.715], [10.364, 6.546, 6.184], [6.956, 3.012, 5.978], [6.589, 1.735, 8.638], [8.534, 3.008, 5.581], [9.867, 3.431, 6.389], [7.394, 5.585, 13.383], [3.14, 7.447, 14.359], [7.341, 9.453, 5.715], [5.979, 7.355, 23.586], [8.371, 9.104, 21.578], [3.171, 0.354, 23.533], [0.436, 2.087, 16.25], [5.65, 2.104, 21.774], [9.788, 0.351, 22.064], [5.978, 0.355, 23.586], [3.122, 9.105, 21.576], [8.916, 7.156, 18.238], [4.988, 1.874, 17.83], [10.202, 3.866, 19.963], [1.29, 2.143, 19.651], [9.145, 3.904, 18.164], [7.123, 9.104, 23.163], [10.272, 5.632, 17.992], [6.088, 1.978, 19.433], [4.537, 7.354, 22.059], [2.113, 1.803, 17.564], [1.012, 9.072, 19.466], [7.269, 7.569, 19.342], [4.78, 7.332, 19.939], [5.65, 5.604, 21.774], [3.121, 2.105, 21.576], [0.729, 0.351, 23.589], [3.121, 5.608, 21.577], [5.666, 4.052, 14.851], [8.419, 3.855, 23.538], [6.078, 5.746, 19.45], [1.875, 5.601, 23.164], [5.978, 3.855, 23.587], [0.4, 9.103, 21.776], [3.176, 1.134, 13.464], [7.124, 5.604, 23.164], [1.874, 2.102, 23.164], [2.258, 3.825, 19.469], [7.124, 2.103, 23.164], [0.729, 3.852, 23.592], [3.17, 3.854, 23.532], [4.871, 9.122, 17.984], [2.355, 5.82, 17.742], [8.371, 2.105, 21.579], [3.515, 7.398, 17.939], [10.185, 7.36, 19.954], [3.171, 7.355, 23.535], [9.787, 7.352, 22.064], [4.538, 3.855, 22.06], [2.236, 9.101, 17.714], [7.702, 5.292, 18.324], [5.45, 3.853, 19.903], [1.248, 5.607, 19.438], [0.399, 5.602, 21.777], [9.96, 5.257, 13.862], [10.311, 2.091, 18.212], [9.191, 0.635, 16.303], [0.398, 2.102, 21.779], [3.534, 0.294, 17.999], [1.154, 0.479, 15.113], [2.181, 7.425, 19.628], [0.731, 7.352, 23.589], [1.876, 9.101, 23.163], [9.787, 3.852, 22.065], [2.182, 0.316, 19.627], [8.42, 7.354, 23.538], [8.42, 0.353, 23.536], [4.823, 0.372, 19.957], [5.973, 9.081, 19.609], [4.538, 0.356, 22.061], [9.007, 0.448, 18.303], [5.649, 9.105, 21.773], [7.244, 0.053, 19.12], [8.371, 5.606, 21.579], [9.288, 3.37, 16.249], [3.942, 7.414, 15.76], [4.564, 6.601, 11.33], [1.184, 4.916, 14.3], [7.137, 2.262, 15.716], [10.124, 8.841, 15.41], [9.943, 9.078, 18.042], [6.309, 6.418, 15.579], [6.101, 4.211, 13.088], [9.118, 5.661, 11.375], [1.702, 6.719, 14.506], [5.082, 5.93, 17.778], [8.386, 7.512, 16.394], [7.722, 2.388, 18.323], [3.811, 10.043, 12.489], [3.533, 3.851, 17.05], [10.159, 0.313, 19.982], [5.015, 4.657, 11.463], [5.514, 9.591, 12.714]]}, "structure_after_r2SCAN": {"cell_angstrom": [10.5, 10.5, 29.0], "elements": "Si Si O O Si O Si O O O O O Si O O O Si O O O O Si O O Si O O O O O Si O O O O O O Si O O Si O O O Si O O O O O O Si O Si O O O Si O Si Si O Si Si Si Si Si O Si O Si O O O O Hf O Hf O O Hf O O Hf Hf Hf O Hf Hf O Hf O O O O O O O O Hf Hf O O O Hf Hf O Hf O O O O O Hf O O Hf Hf O O O Hf O O O O O Hf O O O Hf Hf O O O O Hf Hf Hf O O O O O Ga Ga Sr Sr O Sr Ga O O O O O Ga Sr O O O", "tags": "111011001010100101001111001110011000111011100111001000000111101000000110222122221111121121111222212122212212221121122211112111211122212211212121111111111111111111", "positions_angstrom": [[9.178, 8.616, 11.454], [8.807, 5.992, 12.864], [9.478, 7.852, 10.06], [8.092, 8.083, 7.876], [0.148, 2.63, 9.152], [7.801, 9.444, 11.379], [3.524, 4.917, 7.901], [3.116, 3.634, 6.957], [2.954, 9.873, 10.876], [4.098, 6.416, 5.409], [3.608, 0.218, 15.702], [0.769, 2.7, 5.98], [2.39, 2.42, 12.424], [2.774, 8.664, 6.379], [2.64, 6.227, 7.542], [7.428, 1.298, 9.954], [5.498, 5.743, 6.042], [10.346, 3.967, 10.04], [1.29, 6.825, 5.454], [4.812, 10.078, 5.973], [5.465, 9.606, 10.097], [4.371, 3.463, 10.331], [10.279, 9.799, 11.753], [1.255, 3.581, 15.382], [6.309, 0.128, 6.168], [5.06, 5.32, 7.548], [3.919, 6.907, 12.9], [3.802, 7.585, 9.839], [3.441, 4.47, 9.443], [6.863, 2.955, 7.611], [2.055, 2.389, 6.936], [5.267, 2.469, 9.42], [2.178, 3.89, 12.963], [10.346, 6.828, 7.795], [1.585, 2.335, 8.495], [8.13, 5.674, 8.889], [3.45, 2.465, 11.209], [7.627, 2.194, 11.307], [6.531, 2.449, 12.467], [6.619, 6.899, 5.986], [10.256, 0.898, 11.455], [10.252, 1.247, 9.877], [2.734, 9.139, 13.755], [3.594, 10.123, 8.408], [2.75, 7.057, 6.148], [9.112, 7.661, 12.807], [7.769, 3.644, 10.579], [6.228, 7.378, 11.333], [6.418, 1.572, 5.408], [9.166, 7.465, 5.554], [8.928, 1.6, 12.084], [3.431, 10.082, 6.802], [10.021, 4.987, 6.043], [7.791, 7.989, 6.268], [2.642, 0.963, 6.438], [6.151, 4.342, 5.434], [6.517, 0.387, 7.753], [6.261, 8.982, 11.373], [1.01, 1.667, 12.087], [3.913, 9.212, 9.736], [2.532, 0.104, 14.582], [9.66, 3.036, 7.964], [8.853, 4.709, 10.106], [9.029, 7.041, 8.715], [10.364, 6.546, 6.184], [6.956, 3.012, 5.978], [6.589, 1.735, 8.638], [8.534, 3.008, 5.581], [9.867, 3.431, 6.389], [7.286, 5.574, 13.248], [3.002, 7.432, 14.113], [7.341, 9.453, 5.715], [5.722, 7.259, 23.218], [8.114, 9.008, 21.211], [2.915, 0.258, 23.166], [0.206, 1.992, 15.91], [5.393, 2.009, 21.407], [9.531, 0.255, 21.696], [5.722, 0.259, 23.219], [2.865, 9.01, 21.209], [8.679, 7.058, 17.882], [4.776, 1.782, 17.503], [9.939, 3.783, 19.589], [1.038, 2.052, 19.302], [8.9, 3.814, 17.766], [6.866, 9.008, 22.796], [10.026, 5.539, 17.598], [5.869, 1.88, 19.095], [4.28, 7.259, 21.692], [1.888, 1.684, 17.254], [0.765, 8.982, 19.133], [7.028, 7.465, 18.978], [4.541, 7.238, 19.59], [5.393, 5.508, 21.406], [2.864, 2.01, 21.209], [0.473, 0.255, 23.222], [2.864, 5.512, 21.21], [5.468, 4.001, 14.68], [8.163, 3.76, 23.17], [5.85, 5.648, 19.11], [1.618, 5.506, 22.797], [5.722, 3.76, 23.22], [0.143, 9.007, 21.409], [3.113, 1.131, 13.337], [6.867, 5.508, 22.797], [1.618, 2.006, 22.797], [2.003, 3.738, 19.118], [6.867, 2.008, 22.797], [0.472, 3.757, 23.225], [2.913, 3.758, 23.165], [4.647, 9.023, 17.666], [2.108, 5.744, 17.399], [8.114, 2.01, 21.212], [3.276, 7.311, 17.662], [9.926, 7.252, 19.594], [2.914, 7.259, 23.168], [9.53, 7.256, 21.697], [4.281, 3.76, 21.692], [2.003, 9.019, 17.41], [7.454, 5.196, 17.951], [5.22, 3.754, 19.545], [0.98, 5.512, 19.073], [0.142, 5.507, 21.41], [9.829, 5.244, 13.812], [10.072, 2.007, 17.85], [8.986, 0.52, 15.952], [0.142, 2.007, 21.412], [3.312, 0.199, 17.735], [0.982, 0.387, 14.807], [1.922, 7.326, 19.312], [0.474, 7.256, 23.222], [1.619, 9.005, 22.796], [9.53, 3.756, 21.698], [1.93, 0.22, 19.334], [8.163, 7.259, 23.171], [8.163, 0.257, 23.169], [4.588, 0.277, 19.604], [5.758, 8.982, 19.271], [4.282, 0.26, 21.694], [8.768, 0.361, 17.946], [5.392, 9.009, 21.406], [7.003, -0.047, 18.743], [8.114, 5.511, 21.212], [9.043, 3.234, 15.869], [3.748, 7.383, 15.529], [4.588, 6.592, 11.208], [1.075, 4.897, 14.113], [6.852, 2.067, 15.393], [9.947, 8.768, 15.123], [9.71, 8.985, 17.704], [6.079, 6.381, 15.372], [6.03, 4.194, 12.977], [9.116, 5.681, 11.324], [1.564, 6.71, 14.199], [4.827, 5.822, 17.468], [8.153, 7.466, 16.057], [7.497, 2.287, 17.982], [3.83, 10.069, 12.387], [3.349, 3.763, 16.779], [9.902, 0.233, 19.621], [5.037, 4.645, 11.35], [5.534, 9.654, 12.691]]}, "run_times": ["melt and quench of 2 cells with the learned potential PET-MAD, 64 runs (162 atoms): 2,303 to 5,479 s each on 4 vCPUs (AMD EPYC, Intel Xeon).", "r²SCAN relaxation, 128 runs (162 atoms): 106 to 926 s each on 16 vCPUs (AMD EPYC, Intel Xeon).", "HSE06 single point, 4 runs (162 atoms): 407 to 569 s each on 16 vCPUs (AMD EPYC)."]}